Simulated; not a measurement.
{"formula": "Sr3W2O9", "space_group": "C2/c", "property": "lattice thermal conductivity", "of": {"temperature_K": 600}, "method": {"name": "the phonons' Boltzmann equation with three-phonon, four-phonon and isotope scattering, and wave-like tunnelling between branches, on forces from r²SCAN", "program": "The DFT code, phono3py 4.13 and FourPhonon 1.3, with our own scripts for the force constants", "known_error": "In our tests near 300 K, some in PBEsol, crystals that were too anharmonic for this method or had imaginary modes came out at 0.3 to 4 times the measured value."}, "notes": ["Wavevectors q are in the reciprocal axes of the conventional cell.", "The values leave out spin–orbit coupling.", "The remaining notes are on the crystal's structure and ground state.", "The measured crystal that matches it was made under high pressure, and may be only metastable at normal pressure.", "In a wide-gap oxide of Ti, V, Nb, Ta, Mo or W, the gap in r²SCAN is typically 0 to 15% below the measured edge of absorption, by our tests."], "caution": "Some of these results are doubtful; see the notes after them.", "values": {"conductivity_W_per_m_K": null}, "structure": {"cell": {"a": 9.666, "b": 5.585, "c": 13.778, "beta": 103.15}, "sites": [["Sr", "4e", 0, 0.2405, 0.25], ["Sr", "8f", 0.1036, 0.2517, 0.5629], ["W", "8f", 0.1988, 0.259, 0.844], ["O", "4e", 0, 0.7472, 0.25], ["O", "8f", 0.1163, 0.2061, 0.0906], ["O", "8f", 0.1202, 0.4829, 0.9124], ["O", "8f", 0.158, 0.0075, 0.4061], ["O", "8f", 0.2441, 0.4295, 0.2614]], "relaxed_in": "r²SCAN", "starting_structure": "a measured one from the Crystallography Open Database"}, "ground_state": {"method": "r²SCAN", "program": "dft", "energy_above_hull_meV_per_atom": 17, "magnetic_order": "none"}, "notes_on_the_results": {"notes": ["The conductivity isn't settled, since at 600 K the calculated widths of its phonons are on average 9.6% of their frequencies, and we trust this perturbation theory only up to 8%. The fitted force constants give no imaginary phonon.", "The solution itself came to 1.31 W/(m K), as a mean over directions. That and the figures below may be far off, and count as no values. In our tests, crystals that were too anharmonic mostly came out at 0.4 to 0.9 times their measured conductivities, but CuI at 4 times. The force constants were fitted to the forces in 70 randomly displaced supercells, with Born charges found by perturbation theory with r²SCAN.", "By direction, the solution came to 1.58 W/(m K) along a, 1.42 along b and 0.93 along c.", "The heat capacity is 2.97 MJ/(m³ K). In displacements as large as classical thermal motion's, the cubic forces are 20% of the harmonic ones. The strongest bonds set that figure, which says little of a loosely held atom. Over all the modes, most of which carry little heat, the phonons' widths are on average 9.6% of their frequencies. Four-phonon collisions make 23% of the scattering of those that carry the heat.", "Half of the heat is carried by phonons below 93 cm⁻¹, and nine tenths below 597, in a spectrum that reaches 895 and whose widest gap runs from 479 to 569. Half is carried by free paths of over 0.70 nm, in modes that hold 4.7% of the heat capacity. Half is carried by phonons that are faster than 2.1 km/s, and half by those that live longer than 0.55 ps. These medians follow whichever modes still carry the heat, so more scattering can raise them.", "By frequency, in steps of 100 cm⁻¹ from zero, the shares of the heat are 52, 17, 8, 9, 3, 1, 4 and 4%, with 1% above 800. By branch, counted from the lowest at each wavevector, the first 6 carry 11, 17, 10, 3, 4 and 2%, and the other 78 together 54%.", "These are the 8 modes with the largest shares of the heat on this mesh of 210 wavevectors, each with its number of equivalent wavevectors, its frequency, speed and lifetime, and their joint share: branch 3 at q = (1/5, 0, 0), ×2, 38 cm⁻¹, 5.3 km/s, 4.0 ps, 3.8%; branch 2 at q = (1/5, 0, 0), ×2, 21 cm⁻¹, 2.9 km/s, 11 ps, 3.2%; branch 3 at q = (0, 1/7, 0), ×2, 45 cm⁻¹, 5.0 km/s, 2.6 ps, 3.1%; branch 1 at q = (1/5, 0, 0), ×2, 21 cm⁻¹, 2.8 km/s, 7.0 ps, 1.9%; branch 2 at q = (0, 1/7, 1/3), ×4, 35 cm⁻¹, 2.8 km/s, 3.0 ps, 1.9%; branch 5 at q = (1/5, 1/7, 0), ×4, 59 cm⁻¹, 4.1 km/s, 1.2 ps, 1.4%; branch 1 at q = (0, 1/7, 0), ×2, 23 cm⁻¹, 2.7 km/s, 4.2 ps, 1.4%; branch 2 at q = (1/5, 1/7, 0), ×4, 33 cm⁻¹, 2.7 km/s, 2.5 ps, 1.4%. The modes nearest Γ also stand for the longer waves that the mesh misses, so their shares, and those of the lowest frequencies, depend on the mesh. The four-phonon rates are sampled at random, so the lifetime and share of a mode that is scattered mostly that way can be far off.", "It would be 14% higher without four-phonon scattering, the same with one isotope of each element, and the same by relaxation times, which treat every collision as resisting the flow. Tunnelling between modes gives 63% of it, or 0.83 W/(m K), which is left out of the shares of the heat above. Tunnelling isn't calculated again for any figure in grains, with one isotope or without four-phonon scattering. Our own correction for the longest sound waves, which phono3py's mesh samples poorly, gives 4% of the conductivity. In grains of 100 nm, whose walls scatter every phonon, it is 1.29 W/(m K), or 98% as much.", "At 600 K its phonons are strongly damped. Heat then also shifts their frequencies, which is left out, and can change the value by a third or more.", "A separate calculation of its harmonic spectrum, by frozen waves, found no imaginary mode at its own wavevectors."]}, "run_times": {"this_property": ["Drawing of randomly displaced supercells: 4 s on 4 vCPUs (AMD EPYC).", "r²SCAN single point, 74 runs: from 7 s (84 atoms, 3 k-points) to 45 s (140 atoms, 2×2×2 k-mesh) on 16 vCPUs (AMD EPYC), summing to 22 min.", "r²SCAN DFPT permittivity and Born charges with their ground state (28 atoms, 30 k-points, 30-point k-mesh for the density and further k-points of its own for the field's response): 34 s on 16 vCPUs (AMD EPYC).", "phono3py and FourPhonon, phonon Boltzmann transport with three-phonon scattering and randomly sampled four-phonon processes, after a fit of force constants to given forces (28 atoms, 210 three-phonon q-points): 10 min on 16 vCPUs (AMD EPYC).", "Together these used 8.6 vCPU-hours."]}}